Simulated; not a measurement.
{"material": "amorphous SiO₂/largely crystalline HfO₂ with an oxide layer of 50% Pr and 50% W", "family": "dipole layers between amorphous silica and largely crystalline hafnia", "design": {"dopant": "Pr", "codopant": "W", "share": 50}, "added_cations_1e14_per_cm2": {"Pr": 3.63, "W": 3.63}, "method": "Learned potentials made this structure. NEP89 quenched the two films, and PET-MAD relaxed them, and then, with every mass set to 25 u, melted the middle of the stack at 5000 K, held it at 3200 K for 4.5 ps, cooled it to 1400 K in 9 ps and then to 100 K, and relaxed it. r²SCAN in our DFT code at 500 eV (PAW, Γ point, dipole correction) then relaxed it for up to 12 steps, towards 0.12 eV/Å. Atoms tagged 0 stayed where the potentials put them, and those tagged 2 moved as one body. The undoped stacks' and crystalline oxides' values were calculated beforehand in our DFT code, with the same PAW files. A threshold shift is the vacuum step of a blank, which is the same stack with a layer of HfO₂, less this stack's. The learned potential is poor for open 4f shells, so it melted La in place of Pr, and only the DFT relaxation tells the two apart. There Pr is trivalent, with its 4f electrons held in the core, so their levels are left out of the gap.", "check_against_measurements": "This method missed its check: for six elements, differences between mean shifts were 0.32 V off, where 0.25 was allowed and predicting no change gives 0.44. That supports a large change's direction, and not its size. The other quantities are unchecked. No measured shift was compared for Pr. No measured shift was compared for W.", "limits": "There is no silicon channel, gate metal or fixed charge, and the layer was put at the interface by hand. The potentials have no explicit long-range electrostatics. PET-MAD's energies favour large dipoles more than r²SCAN's do, so it probably exaggerates differences between layers. The slab's free faces can set its gap. The melt's height is fixed by an assumed volume for each oxide, which the added thickness mostly repeats.", "note": "This is one small glass. Its step scatters from glass to glass by 0.6 to 1.2 V, depending on the layer, so only the mean of many is a prediction. A state's shares are as our DFT code divides it among the atoms, and another division would give other shares.", "caution": "Some of these results are doubtful; see the notes after them.", "zero_of_the_shifts": "The blank only adds HfO₂ to HfO₂, which should shift nothing, yet its vacuum step lies 0.26 ± 0.05 V from that of the stack with no layer, for an unknown cause. So the zero of these shifts is unsure by about that much, and those from the blank were mostly more negative than the measured ones.", "threshold_shift_of_all_cells_V": {"mean": -0.408, "standard_error": 0.081, "cells": 127, "mean_from_the_stack_with_no_layer": -0.145}, "r2SCAN": {"vacuum_step_hafnia_less_silica_eV": -1.508, "slab_gap_eV": 2.64, "highest_filled_state_shares": {"O": 0.95, "Si": 0.02, "Hf": 0.0, "W": 0.0, "Pr": 0.02}, "lowest_empty_state_shares": {"O": 0.42, "Si": 0.0, "Hf": 0.05, "W": 0.53, "Pr": 0.0}, "threshold_shift_V": -0.321, "largest_force_left_eV_per_angstrom": 0.075, "dopants": {"Pr": {"effective_coordination_number": 4.86, "oxygen_bond_angstrom": 2.394, "share_of_its_oxygens_on_Si": 0.73, "share_of_its_oxygens_on_Hf": 0.27}, "W": {"effective_coordination_number": 4.29, "oxygen_bond_angstrom": 1.814, "share_of_its_oxygens_on_Si": 0.26, "share_of_its_oxygens_on_Hf": 0.74}}, "Si_O_Si_bridges": 38, "oxygens_on_one_Si": 20, "O_O_bonds": 0}, "structure_from_the_learned_potentials": {"cell_angstrom": [10.5, 10.5, 30.0], "elements": "O O Si O O Si O O O O Si Si O Si O O Si Si Si O Si O O O Si Si O O O O Si Si O O O O Si O O O O O Si O Si Si O Si O O O O Si O O O O O O O O Si O Si Si Si O O Si O O O O O Hf O O O O O O Hf Hf Hf Hf O Hf Hf O O O O O O O Hf O Hf O O O O O O Hf O Hf Hf O O Hf O Hf O O O O O Hf Hf Hf O O Hf O O O Hf O O O Hf Hf O O Hf O O O O Hf Hf O O O O O O O W O Pr W O O O O Pr O Pr Pr W O O O O O O W O", "tags": "10011100110111100111001010010100011010000001010000110001011001111111010121122121211112211111222221211221122211222122111111112222111221221211222211111111111111111111111111", "positions_angstrom": [[8.998, 9.394, 12.083], [4.109, 6.675, 7.363], [1.584, 4.051, 7.886], [6.719, 10.159, 14.089], [6.596, 6.86, 10.94], [2.607, 0.461, 13.574], [2.352, 7.379, 5.61], [8.678, 5.124, 7.503], [2.609, 2.053, 13.344], [9.15, 3.768, 9.639], [1.629, 8.667, 6.33], [9.116, 10.144, 10.679], [3.299, 7.805, 12.324], [1.261, 9.25, 9.328], [10.187, 1.274, 13.396], [1.655, 8.47, 7.956], [7.398, 9.168, 8.419], [1.881, 8.525, 12.044], [9.6, 2.152, 12.206], [5.989, 2.115, 13.451], [3.836, 0.393, 6.188], [2.869, 3.189, 7.418], [10.112, 0.999, 16.266], [0.127, 3.354, 7.722], [7.308, 2.972, 14.041], [7.943, 5.652, 6.139], [7.91, 9.407, 5.319], [10.238, 9.773, 9.564], [6.96, 10.434, 7.499], [1.458, 8.173, 10.541], [5.672, 6.67, 7.783], [6.789, 10.482, 5.878], [5.194, 10.15, 5.638], [2.218, 0.006, 9.506], [0.747, 7.833, 13.047], [5.534, 3.272, 6.544], [3.726, 6.216, 12.386], [0.074, 8.82, 5.842], [6.182, 8.06, 8.478], [6.534, 6.389, 6.451], [7.602, 4.289, 5.267], [2.514, 9.981, 5.936], [3.943, 3.288, 6.188], [4.736, 9.926, 10.202], [9.007, 8.393, 6.045], [9.798, 7.891, 17.676], [3.984, 0.674, 7.793], [2.973, 6.073, 6.357], [8.116, 2.613, 7.17], [3.692, 1.853, 5.434], [1.861, 10.452, 14.89], [1.388, 4.362, 9.54], [9.042, 3.619, 8.018], [3.614, 4.779, 5.534], [7.008, 1.477, 5.234], [6.187, 4.1, 11.065], [8.846, 6.849, 5.492], [4.238, 0.052, 13.474], [10.094, 5.679, 11.163], [8.65, 8.45, 7.643], [5.913, 5.393, 8.751], [3.786, 0.482, 9.41], [0.225, 3.21, 11.656], [0.012, 4.233, 10.419], [5.522, 0.725, 14.239], [5.877, 5.516, 10.42], [9.11, 1.245, 10.938], [3.887, 1.926, 10.09], [7.038, 2.917, 6.004], [7.702, 9.686, 9.918], [1.665, 5.462, 7.108], [8.378, 3.022, 12.835], [0.446, 5.949, 24.76], [7.824, 2.176, 15.385], [1.764, 3.95, 20.884], [8.086, 7.69, 22.751], [5.366, 0.695, 22.946], [3.77, 5.709, 18.367], [8.13, 2.439, 24.706], [3.965, 9.417, 21.068], [0.441, 2.449, 24.765], [8.239, 4.16, 20.513], [2.974, 7.507, 20.681], [0.12, 5.046, 17.766], [5.332, 5.454, 15.124], [0.439, 9.452, 24.766], [6.838, 4.19, 24.333], [10.313, 7.645, 20.578], [1.436, 8.893, 20.72], [3.938, 4.202, 15.262], [10.437, 3.665, 16.404], [6.846, 5.911, 19.61], [8.086, 4.188, 22.748], [8.13, 9.436, 24.712], [5.365, 4.195, 22.943], [1.588, 7.7, 24.337], [0.116, 0.697, 22.949], [2.123, 0.357, 20.442], [2.836, 7.706, 22.75], [0.476, 7.179, 18.573], [2.618, 1.58, 16.929], [8.086, 0.687, 22.753], [5.365, 7.698, 22.945], [3.605, 3.327, 20.509], [8.962, 2.357, 17.056], [0.114, 7.7, 22.95], [4.25, 2.446, 23.232], [6.837, 7.691, 24.336], [9.085, 2.454, 21.1], [4.28, 7.102, 16.016], [1.586, 0.7, 24.34], [8.135, 5.934, 24.706], [9.501, 2.444, 23.234], [6.629, 10.273, 20.382], [5.689, 2.443, 24.76], [2.882, 9.451, 24.71], [3.661, 8.128, 18.86], [1.246, 4.182, 19.01], [4.868, 4.532, 19.699], [1.22, 10.46, 16.849], [8.386, 0.578, 20.488], [3.743, 0.751, 19.162], [1.294, 2.071, 20.99], [5.123, 9.663, 19.348], [2.837, 4.198, 22.747], [2.887, 5.95, 24.701], [2.884, 2.453, 24.709], [9.503, 5.944, 23.234], [8.9, 4.138, 18.532], [1.436, 6.221, 20.874], [4.292, 5.98, 21.079], [9.499, 9.447, 23.238], [6.835, 0.69, 24.337], [9.452, 9.476, 21.095], [5.693, 5.944, 24.757], [4.254, 5.947, 23.228], [9.323, 5.896, 21.049], [0.115, 4.195, 22.949], [1.062, 0.207, 18.805], [2.245, 8.648, 16.904], [1.591, 4.198, 24.335], [4.249, 9.447, 23.236], [5.688, 9.443, 24.764], [2.836, 0.704, 22.754], [1.718, 5.927, 16.605], [8.512, 1.25, 18.625], [5.623, 0.259, 17.715], [4.239, 5.732, 10.899], [4.919, 3.138, 17.954], [4.37, 1.557, 17.41], [2.623, 5.149, 12.842], [1.798, 3.759, 14.72], [3.041, 7.05, 17.255], [6.447, 3.497, 20.305], [10.416, 5.249, 14.017], [6.218, 8.205, 18.168], [1.961, 10.089, 12.339], [5.985, 8.831, 11.713], [6.876, 4.436, 14.464], [4.223, 3.195, 11.758], [9.146, 10.093, 14.376], [10.019, 6.45, 12.844], [8.972, 6.591, 17.054], [6.47, 5.825, 16.894], [4.93, 1.357, 15.628], [8.733, 8.096, 18.931], [10.102, 8.981, 16.589], [5.004, 6.329, 13.377], [7.264, 6.803, 18.145], [8.499, 7.055, 13.374]]}, "structure_after_r2SCAN": {"cell_angstrom": [10.5, 10.5, 30.0], "elements": "O O Si O O Si O O O O Si Si O Si O O Si Si Si O Si O O O Si Si O O O O Si Si O O O O Si O O O O O Si O Si Si O Si O O O O Si O O O O O O O O Si O Si Si Si O O Si O O O O O Hf O O O O O O Hf Hf Hf Hf O Hf Hf O O O O O O O Hf O Hf O O O O O O Hf O Hf Hf O O Hf O Hf O O O O O Hf Hf Hf O O Hf O O O Hf O O O Hf Hf O O Hf O O O O Hf Hf O O O O O O O W O Pr W O O O O Pr O Pr Pr W O O O O O O W O", "tags": "10011100110111100111001010010100011010000001010000110001011001111111010121122121211112211111222221211221122211222122111111112222111221221211222211111111111111111111111111", "positions_angstrom": [[8.892, 9.172, 12.09], [4.109, 6.675, 7.363], [1.584, 4.051, 7.886], [6.984, 9.78, 14.135], [6.659, 6.746, 10.96], [2.988, 0.176, 13.511], [2.352, 7.379, 5.61], [8.678, 5.124, 7.503], [2.972, 1.763, 13.298], [9.195, 3.707, 9.65], [1.629, 8.667, 6.33], [9.196, 9.919, 10.716], [3.677, 7.529, 12.356], [1.421, 9.111, 9.404], [10.516, 0.86, 13.289], [1.655, 8.47, 7.956], [7.398, 9.168, 8.419], [2.27, 8.251, 12.0], [9.925, 1.829, 12.177], [6.365, 1.779, 13.45], [3.836, 0.393, 6.188], [2.869, 3.189, 7.418], [10.482, 0.464, 16.197], [0.127, 3.354, 7.722], [7.698, 2.588, 14.075], [7.943, 5.652, 6.139], [7.91, 9.407, 5.319], [10.366, 9.39, 9.753], [6.96, 10.434, 7.499], [1.88, 7.963, 10.482], [5.672, 6.67, 7.783], [6.789, 10.482, 5.878], [5.194, 10.15, 5.638], [2.266, -0.05, 9.559], [1.112, 7.565, 12.982], [5.534, 3.272, 6.544], [4.026, 5.92, 12.473], [0.074, 8.82, 5.842], [6.182, 8.06, 8.478], [6.534, 6.389, 6.451], [7.602, 4.289, 5.267], [2.514, 9.981, 5.936], [3.943, 3.288, 6.188], [4.821, 9.914, 10.177], [9.007, 8.393, 6.045], [10.215, 7.35, 17.584], [3.984, 0.674, 7.793], [2.973, 6.073, 6.357], [8.116, 2.613, 7.17], [3.692, 1.853, 5.434], [2.363, 10.126, 14.868], [1.407, 4.356, 9.528], [9.042, 3.619, 8.018], [3.614, 4.779, 5.534], [7.008, 1.477, 5.234], [6.511, 3.954, 10.95], [8.846, 6.849, 5.492], [4.619, -0.223, 13.341], [10.203, 5.444, 11.344], [8.65, 8.45, 7.643], [5.913, 5.393, 8.751], [3.833, 0.454, 9.417], [0.444, 2.95, 11.556], [0.084, 4.072, 10.437], [5.848, 0.4, 14.229], [6.045, 5.371, 10.403], [9.32, 1.015, 10.904], [3.933, 1.904, 10.087], [7.038, 2.917, 6.004], [7.77, 9.642, 9.906], [1.665, 5.462, 7.108], [8.75, 2.709, 12.877], [0.932, 5.322, 24.668], [8.203, 1.676, 15.346], [2.187, 3.356, 20.808], [8.572, 7.063, 22.659], [5.851, 0.068, 22.854], [3.938, 5.415, 18.641], [8.616, 1.812, 24.613], [4.483, 8.774, 20.978], [0.926, 1.822, 24.673], [8.688, 3.569, 20.441], [3.5, 6.854, 20.5], [0.524, 4.489, 17.706], [5.717, 5.014, 15.159], [0.924, 8.825, 24.674], [7.324, 3.563, 24.24], [10.821, 7.044, 20.506], [1.942, 8.25, 20.664], [4.363, 3.743, 15.192], [10.866, 3.124, 16.332], [7.392, 5.423, 19.678], [8.572, 3.561, 22.655], [8.616, 8.808, 24.619], [5.851, 3.568, 22.85], [2.074, 7.073, 24.245], [0.601, 0.07, 22.857], [2.579, -0.279, 20.368], [3.322, 7.079, 22.658], [0.946, 6.648, 18.44], [2.98, 1.058, 17.008], [8.572, 0.06, 22.661], [5.851, 7.071, 22.852], [4.038, 2.843, 20.367], [9.368, 1.844, 17.007], [0.599, 7.073, 22.858], [4.736, 1.818, 23.14], [7.322, 7.063, 24.243], [9.552, 1.857, 21.002], [4.709, 6.59, 16.145], [2.072, 0.073, 24.248], [8.621, 5.307, 24.614], [9.987, 1.817, 23.142], [7.109, 9.764, 20.283], [6.175, 1.816, 24.668], [3.367, 8.824, 24.618], [3.959, 7.827, 18.694], [1.569, 3.56, 18.964], [5.314, 4.023, 19.606], [1.589, 9.943, 16.746], [8.896, -0.026, 20.394], [4.206, 0.278, 19.183], [1.79, 1.452, 20.91], [5.585, 9.174, 19.271], [3.323, 3.571, 22.654], [3.372, 5.323, 24.609], [3.37, 1.826, 24.616], [9.989, 5.317, 23.141], [9.298, 3.563, 18.442], [1.927, 5.614, 20.794], [4.853, 5.419, 21.044], [9.985, 8.82, 23.145], [7.321, 0.063, 24.245], [9.955, 8.872, 21.011], [6.179, 5.316, 24.664], [4.739, 5.32, 23.136], [9.84, 5.262, 20.953], [0.601, 3.568, 22.856], [1.52, -0.444, 18.725], [2.518, 8.076, 16.657], [2.077, 3.57, 24.243], [4.735, 8.82, 23.143], [6.174, 8.816, 24.671], [3.322, 0.077, 22.661], [2.171, 5.301, 16.566], [8.972, 0.684, 18.543], [5.995, -0.229, 17.61], [4.436, 5.381, 10.985], [5.276, 2.708, 17.874], [4.728, 1.087, 17.414], [2.882, 4.901, 12.937], [2.155, 3.447, 14.674], [3.344, 6.596, 17.24], [6.874, 2.968, 20.202], [10.803, 5.019, 14.158], [6.644, 7.657, 18.19], [2.323, 9.809, 12.301], [6.156, 8.785, 11.657], [7.316, 4.044, 14.561], [4.626, 2.966, 11.801], [9.339, 9.717, 14.36], [10.346, 6.22, 13.003], [9.369, 6.022, 17.027], [6.809, 5.222, 17.031], [5.215, 0.973, 15.6], [9.201, 7.566, 18.87], [10.438, 8.444, 16.473], [5.309, 5.915, 13.452], [7.705, 6.26, 18.165], [8.96, 6.988, 13.696]]}, "notes_on_the_results": {"known_limit": "Where our DFT code holds a lanthanide's 4f shell in the core, it uses pslibrary's PAW files with an added f projector. That projector was set by agreement with VASP, so a repeat in VASP isn't wholly independent. "}, "run_times": ["melt and quench of 2 cells with the learned potential PET-MAD, 64 runs (170 atoms): 2,576 to 5,684 s each on 4 vCPUs (AMD EPYC, Intel Xeon).", "r²SCAN relaxation in our DFT code, 128 runs (170 atoms): 158 to 1,750 s each on 16 vCPUs (AMD EPYC, Intel Xeon).", "HSE06 single point in our DFT code, 4 runs (170 atoms): 580 to 999 s each on 16 vCPUs (AMD EPYC, Intel Xeon)."]}